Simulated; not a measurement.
{"formula": "YSc6Zr2", "space_group": "P-6m2", "property": "plasma frequency and Fermi velocity", "method": {"name": "r²SCAN", "program": "The DFT code and BoltzTraP2 26.3.1", "known_error": "In our tests on 28 metals, its plasma frequencies missed the measured ones by 13% in the median and were mostly too high, most of all in the magnets Fe and FeSn, at 1.7 and 2.6 times the measured."}, "notes": ["BoltzTraP2 interpolated the bands from 305 irreducible k-points. The sums over the Fermi surface are at 300 K, without spin–orbit coupling. The plasma frequency is Drude's, unscreened. All electrons are taken to have one mean free path λ, which isn't calculated. Correlations that make electrons heavier are left out.", "These are the figures of the magnetic order that is given, and can change much with that order.", "The remaining notes are on the crystal's structure and ground state.", "r²SCAN can give a metal moments that are too large, or that the real one lacks, and can choose the wrong order."], "caution": "The crystal's structure or ground state is in some doubt; see the notes after the results.", "values": {"plasma_frequency_eV": 2.3, "rms_fermi_velocity_1e5_m_per_s": 2.51, "resistivity_times_mean_free_path_1e-16_ohm_m2": 24.6, "lowest_plasma_frequency_eV": 0.68, "highest_plasma_frequency_eV": 2.78, "resistivity_times_mean_free_path_along_best_axis_1e-16_ohm_m2": 17.0, "resistivity_times_mean_free_path_along_worst_axis_1e-16_ohm_m2": 249, "spin_polarisation_of_current_percent": 3}, "structure": {"cell": {"a": 3.319, "c": 24.154}, "sites": [["Y", "1a", 0, 0, 0], ["Sc", "2g", 0, 0, 0.2282], ["Sc", "2g", 0, 0, 0.4369], ["Sc", "2h", "1/3", "2/3", 0.1189], ["Zr", "2h", "1/3", "2/3", 0.3334]], "relaxed_in": "r²SCAN", "starting_structure": "a calculated one from the Alexandria database"}, "ground_state": {"method": "r²SCAN", "program": "dft", "energy_above_hull_meV_per_atom": 67, "magnetic_order": "ferrimagnetic", "kind_of_order_is_decided_in_this_method": false}, "notes_on_the_results": {"notes": ["The plasma frequency is 2.78 eV in the ab plane and 0.68 along c, with a root mean square of 2.30.", "The resistivity times λ is 17.0 × 10⁻¹⁶ Ω m² in the ab plane and 249 along c, with a harmonic mean of 24.6.", "The mean plasma frequency is 1.65 eV for the majority spin and 1.60 eV for the minority spin, which add in squares. In these sums the two spins have 0.42 and 0.40 states per eV and atom, with root-mean-square velocities of 2.53 and 2.49 × 10⁵ m/s. With one relaxation time, the current's spin polarisation is 3%, in favour of the majority spin.", "The remaining notes are on the crystal's structure and ground state.", "The magnetic order is undecided, since the lowest states are too close to rank with confidence.", "In its magnetic order, a distortion shifts atoms by up to 0.02 Å, which is averaged out in the structure that is given."]}, "run_times": {"this_property": ["r²SCAN single point with band energies, 5 runs (9 atoms, 450 k-points, spin-polarised): from 28 s (bands at 48 k-points) to 67 s (bands at 320 k-points) on 16 vCPUs (AMD EPYC), summing to 3.9 min.", "BoltzTraP2, band interpolation and Boltzmann transport, 3 runs (9 atoms, 23 bands): from 7 s (48 irreducible k-points) to 8 s (305 irreducible k-points) on 4 vCPUs (AMD EPYC), summing to 22 s.", "Together these used 64 vCPU-minutes."]}}